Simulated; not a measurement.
{"formula": "BaMnO3", "space_group": "P6_3/mmc", "property": "relaxed structure and ground state", "method": {"name": "B3LYP", "program": "dft", "in_general": "The crystal is relaxed with density functional theory in a plane-wave PAW code, using B3LYP, a hybrid functional that was fitted to molecules, with a fifth of exact exchange, with spin. DFT starts from a learned potential's guess (PET-MAD or PET-OMat) where that lies near the starting structure, and from the starting structure too where the guess goes far. A few collinear magnetic orders are tried wherever a moment survives, and the relaxation keeps the starting symmetry unless such an order lowers it. All this is at 0 K, for perfectly ordered crystals, without zero-point energy, spin–orbit coupling, a Hubbard U or long-range dispersion forces. Here r²SCAN relaxes each crystal first and searches its magnetic orders. B3LYP then relaxes it again on a coarser k-mesh, and its energy is corrected to the usual mesh by the change that r²SCAN shows between the two. In HSE06, where we tested it, that leaves an error of about 2 meV per atom in an insulator, and up to 20 in a metal. Where both functionals give a crystal no moments and a gap of over 0.15 eV, and r²SCAN shows that the coarser mesh displaces its structure, that is corrected in the same way."}, "structure": {"cell": {"a": 5.79, "c": 4.872}, "sites": [["Ba", "2c", "1/3", "2/3", 0.25], ["Mn", "2a", 0, 0, 0], ["O", "6h", 0.854, 0.708, 0.25]], "relaxed_in": "B3LYP", "starting_structure": "a calculated one from the Materials Project", "before_relaxation": {"space_group": "P6_3mc", "cell": {"a": 5.721, "c": 4.882}, "sites": [["Ba", "2b", "1/3", "2/3", 0], ["Mn", "2a", 0, 0, 0.2344], ["O", "6c", 0.1477, 0.8523, 0.4842]]}}, "values": {"volume_Å3_per_atom": 14.14, "density_g_per_cm3": 5.64, "formation_energy_eV_per_atom": -2.479, "band_gap_eV": 4.17, "least_direct_gap_eV": 4.17, "magnetic_order": "antiferromagnetic", "net_spin_moment_μB_per_formula_unit": 0.0, "largest_atomic_spin_moment_μB": 2.51}, "measured": ["Measured at an unlisted temperature: a = 5.699 Å and c = 4.815 Å (Cussen and Battle, Chemistry of Materials 12, 831, 2000; COD 4002228). The relaxed volume is 4.4% larger. In the measured cell, the relaxed fractional coordinates put every atom within 0.04 Å of its measured place."], "notes_on_the_results": {"notes": ["Relaxed BaMnO₃: space group P6_3/mmc, 10 atoms in the primitive cell, 14.14 Å³ per atom, 5.64 g/cm³", "The crystal began in space group P6_3mc with 10 atoms in the primitive cell, and ended within 0.03 Å of this higher symmetry.", "Neighbours: Ba has 12 O (6 at 2.90 and 6 at 3.08 Å) [BaO₁₂ anticuboctahedron]. Mn has 6 O at 1.90 Å [MnO₆ octahedron, angles 83 to 97°]. O has 2 Mn at 1.90 Å (80° apart) and 4 Ba (2 at 2.90 and 2 at 3.08 Å). The shortest Mn–Mn distance is 2.44 Å and Ba–Mn 3.56 Å.", "DFT ends in this structure both from the starting structure and from a learned potential's guess.", "Formation energy: −2.479 eV per atom, from bcc Ba (space group Im-3m), antiferromagnetic δ-Mn (space group Im-3m, not its usual form) and O₂ molecules.", "Magnetism: antiferromagnetic, with no net moment. Spins are opposed in all of the Mn–Mn pairs at 2.44 Å. The spins form alternating (102) layers, 2.2 Å apart. The moments within atomic spheres, whose radii are about 0.4 of each atom's shortest bond and so grow with it, are Mn ±2.51 μB. r²SCAN searched the magnetic orders from seven collinear starts, and its best with opposed spins was then relaxed in B3LYP, as were parallel spins. In B3LYP it lies 105 meV per Mn below them. In r²SCAN itself, the best order with opposed spins lies 160 meV per Mn below parallel spins.", "r²SCAN had relaxed the crystal to 13.58 Å³ per atom.", "The first relaxation, in r²SCAN, removed the written distortion, so B3LYP was also started from the starting structure. That start ended within 4 meV per atom of the first, which is too near to rank them on these k-meshes. The first one's result is given.", "Band gap (B3LYP): 4.17 eV, direct. That is in the zone of the magnetic cell, which is twice as large as the crystal's primitive cell and folds its bands. On this structure r²SCAN's gap is 2.72 eV, and direct."]}, "run_times": {"this_calculation": ["The learned potential PET-OMat, first guess at the structure, which DFT may not use (10 atoms): 10 s on 4 vCPUs (Intel Xeon).", "r²SCAN single point, 23 runs: from 5 s (10 atoms, 4×4×4 k-mesh, light settings) to 20 s (10 atoms, 392 k-points, spin-polarised) on 4 vCPUs, summing to 4.3 min.", "r²SCAN single point, 4 runs (20 atoms, 144 k-points, spin-polarised): 9 to 22 s each on 16 vCPUs, summing to 50 s.", "r²SCAN relaxation, 3 runs (10 atoms, spin-polarised): from 9 s (80 k-points, 2 steps) to 15 s (80 k-points, 7 steps) on 4 vCPUs (AMD EPYC), summing to 35 s.", "r²SCAN relaxation, 3 runs (spin-polarised): from 9 s (10 atoms, 392 k-points, 2 steps) to 15 s (20 atoms, 36 k-points, 7 steps) on 16 vCPUs (AMD EPYC), summing to 39 s.", "B3LYP single point, 6 runs (spin-polarised): from 21 s (10 atoms, 4×4×4 k-mesh) to 1.8 min (20 atoms, 32 k-points) on 16 vCPUs, summing to 4.2 min.", "PBEsol+U single point, 6 runs (spin-polarised): from 5 s (10 atoms, 3×3×3 k-mesh) to 10 s (20 atoms, 12 k-points) on 4 vCPUs (AMD EPYC), summing to 38 s.", "B3LYP single point, 6 runs (spin-polarised): from 29 s (10 atoms, 4×4×4 k-mesh) to 2.5 min (20 atoms, 32 k-points) on 16 vCPUs, summing to 7.3 min.", "B3LYP relaxation, 4 runs (spin-polarised): from 52 s (10 atoms, 4×4×4 k-mesh, 6 steps) to 1.8 min (20 atoms, 32 k-points, 6 steps) on 16 vCPUs (AMD EPYC), summing to 6.0 min.", "r²SCAN single point with band energies, 2 runs (20 atoms, 144 k-points, spin-polarised): 19 s (bands at 8 k-points) and 46 s (bands at 72 k-points) on 16 vCPUs (AMD EPYC).", "B3LYP single point with band energies (20 atoms, 30 k-points, bands at 3 k-points, spin-polarised): 52 s on 16 vCPUs (Intel Xeon).", "Together these used 6.0 vCPU-hours."]}}